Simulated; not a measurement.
{"title": "The residual resistivity of Ta (bcc) with Hf on sites of Ta, 3.0 for each 100 of all its sites", "composition, at.%": {"Ta": 97.0, "Hf": 3.0}, "the perfect crystal": "Ta (bcc), Im-3m (229)", "series": ["The residual resistivity of Ta (bcc) with Hf on sites of Ta", "The residual resistivity of Ta (bcc) with defects, about 3 for each 100 of all the crystal's sites", "The residual resistivity of metals with Hf on sites of the host, about 3 for each 100 of all the crystal's sites"], "method": "The Kubo–Greenwood formula, summed by our own script on the levels and velocities of plane-wave PAW DFT in VASP 6.6.1, in r²SCAN, PBEsol and LDA, all on structures that PBEsol relaxed at 400 eV on 2×2×2 k-points. Each method has one self-consistent run on each cell, on 8 other inequivalent k-points, at 400 eV, with a Gaussian smearing of 0.1 eV and the PBE PAW datasets Hf_pv and Ta. The runs have no spin, and no moments were tried. A periodic cell conducts perfectly by itself, so each one's conductivity, as a mean over directions, was summed with an added scattering rate η of 0.1 to 0.5 eV (a Lorentzian's half width), and fitted to 1/(ρ + aη) + cη. The result is the cells' mean ρ, and the extrapolation is our own. The atoms are at rest, so it leaves out phonons, as well as grain boundaries, surfaces, spin–orbit coupling and localisation beyond the cell.", "structures found by": "Three supercells of different shapes each had 200 Ta sites. In each, 6 random Ta atoms were replaced by Hf. Each cell was shaken and relaxed on the learned potential PET-MAD, and PBEsol then relaxed its atoms and its cell. The disorder is frozen in, and wasn't annealed. We didn't calculate whether the crystal would hold so much, or would hold it in this form, so a real film may instead have other defects, clusters or a second phase.", "our tests": "We compared about 680 of our results with about 3 defects for each 100 sites, in PBEsol, with the dilute limit by another method and program, which they needn't match exactly. In hosts with ample carriers, about 530 defects with no spin gave a median of 0.99 times that limit, with four fifths between 0.78 and 1.22 times, and all between 0.3 and 2.5. Another 70 weak scatterers, whose limit is under 5 µΩ·cm, gave 0.8 to 2.3 times, and 34 that were run with spin 0.2 to 1.9. In semimetals and other hosts with few carriers, 46 gave 0.1 to 3.3 times. That leaves out the cases that we call unresolved and ten whose guests lay in another place, and no larger amount was compared. The functionals share these errors, so their spread is no bound on them.", "lab check": "This method narrowly passed its lab check on crystals. r²SCAN (or PBEsol, for three with moments) was off by a factor of 1.32 on average, where our limit for passing is 1.35, against the measured residual resistivities of 21 crystals with 2 to 26% of vacancies or solutes. It gave 0.6 to 1.3 times the measured value, but 3.5 times for one nitride whose perfect crystal is unstable. It put in the right order all ten pairs that differ only in amount, and whose measured values differ by over 20%. None had interstitials or exchanged atoms, and none was of NiAl, TiN, Ru, Mo, Rh or Ir.", "results": {"r²SCAN": {"the residual resistivity, in µΩ·cm": 3.0, "the same from each cell alone, µΩ·cm": [3.0, 3.1, 3.0], "the same from η of 0.2 to 0.6 eV, µΩ·cm": 3.3, "the same for the perfect crystal, which should give zero, µΩ·cm": 0.0, "states at the Fermi level, per eV and atom": 1.2, "the perfect crystal's states there": 1.2}, "PBEsol": {"the residual resistivity, in µΩ·cm": 2.9, "the same from each cell alone, µΩ·cm": [2.8, 3.2, 2.6], "the same from η of 0.2 to 0.6 eV, µΩ·cm": 3.1, "the same for the perfect crystal, which should give zero, µΩ·cm": 0.0, "states at the Fermi level, per eV and atom": 1.2, "the perfect crystal's states there": 1.3}, "LDA": {"the residual resistivity, in µΩ·cm": 2.7, "the same from each cell alone, µΩ·cm": [2.8, 2.9, 2.5], "the same from η of 0.2 to 0.6 eV, µΩ·cm": 2.9, "the same for the perfect crystal, which should give zero, µΩ·cm": 0.0, "states at the Fermi level, per eV and atom": 1.3, "the perfect crystal's states there": 1.3}}, "the methods' range, as % of their mean": 10, "the resistivity over the number of defects for each 100 of all the sites, µΩ·cm": {"r²SCAN": 1.0, "PBEsol": 0.97, "LDA": 0.9}, "each element's rough share of the states at the Fermi level within the atoms' spheres, in r²SCAN, %": {"Ta": 97, "Hf": 3}, "the relaxed cells, in PBEsol": {"density, g/cm³": 17.0, "the perfect crystal's density, g/cm³": 17.1, "swelling over the perfect crystal with as many sites, % by volume (unsure by 0.5 points or more)": 0.5, "the largest principal strain of any cell against the perfect crystal, at equal volumes, % (unsure by up to 2 points)": 0.4, "rms move of the atoms from their sites, Å": 0.03, "shortest and typical distance from an atom of the first element to the nearest of the second, Å": {"Hf–Hf": [2.93, 4.74], "Hf–Ta": [2.86, 2.88], "Ta–Ta": [2.75, 2.82]}}, "the first cell": {"vectors, Å": [[-3.279, -6.562, -13.108], [3.266, -13.123, 6.557], [-14.748, -1.653, 4.92]], "atoms, Å": [["Hf", -8.2, -11.49, -4.91], ["Hf", -9.84, -16.41, 0.01], ["Hf", -4.92, -11.48, 1.64], ["Hf", -13.12, -6.57, 3.28], ["Hf", -9.87, -3.32, 3.31], ["Hf", -8.16, -1.62, 1.61], ["Ta", -9.88, -19.68, -3.24], ["Ta", -8.2, -18.06, -4.91], ["Ta", -6.56, -16.41, -6.55], ["Ta", -6.52, -19.66, -3.25], ["Ta", -4.91, -18.04, -4.91], ["Ta", -3.28, -16.41, -6.55], ["Ta", -1.65, -14.77, -8.19], ["Ta", -1.65, -18.05, -4.91], ["Ta", -14.76, -14.78, -4.9], ["Ta", -13.12, -13.14, -6.53], ["Ta", -14.76, -18.06, -1.63], ["Ta", -13.13, -16.42, -3.27], ["Ta", -11.49, -14.78, -4.9], ["Ta", -9.86, -13.17, -6.57], ["Ta", -8.19, -11.49, -8.17], ["Ta", -6.56, -9.85, -9.83], ["Ta", -4.93, -8.2, -11.46], ["Ta", -13.14, -19.7, 0.02], ["Ta", -11.52, -18.08, -1.66], ["Ta", -9.84, -16.41, -3.27], ["Ta", -8.2, -14.76, -4.91], ["Ta", -6.53, -13.16, -6.58], ["Ta", -4.92, -11.49, -8.19], ["Ta", -3.29, -9.85, -9.82], ["Ta", -8.17, -18.08, -1.66], ["Ta", -6.56, -16.41, -3.28], ["Ta", -4.91, -14.78, -4.91], ["Ta", -3.28, -13.13, -6.55], ["Ta", -1.65, -11.49, -8.18], ["Ta", -4.92, -18.04, -1.63], ["Ta", -3.28, -16.41, -3.28], ["Ta", -1.65, -14.77, -4.91], ["Ta", -0.01, -16.4, -3.27], ["Ta", -16.4, -9.85, -6.53], ["Ta", -14.79, -8.18, -8.15], ["Ta", -14.76, -11.49, -4.9], ["Ta", -13.11, -9.85, -6.55], ["Ta", -11.45, -8.17, -8.17], ["Ta", -14.76, -14.78, -1.63], ["Ta", -13.13, -13.13, -3.27], ["Ta", -11.47, -11.49, -4.91], ["Ta", -9.86, -9.82, -6.58], ["Ta", -8.19, -8.21, -8.19], ["Ta", -6.55, -6.57, -9.83], ["Ta", -13.11, -16.41, 0.01], ["Ta", -11.52, -14.75, -1.66], ["Ta", -9.87, -13.16, -3.24], ["Ta", -6.53, -9.82, -6.57], ["Ta", -4.92, -8.2, -8.19], ["Ta", -3.29, -6.57, -9.82], ["Ta", -11.52, -18.08, 1.68], ["Ta", -8.18, -14.76, -1.66], ["Ta", -6.52, -13.16, -3.25], ["Ta", -4.93, -11.49, -4.91], ["Ta", -3.28, -9.85, -6.55], ["Ta", -1.65, -8.2, -8.19], ["Ta", -8.18, -18.08, 1.68], ["Ta", -6.57, -16.41, 0.01], ["Ta", -4.91, -14.78, -1.63], ["Ta", -3.28, -13.13, -3.27], ["Ta", -1.64, -11.48, -4.91], ["Ta", -3.29, -16.41, 0.01], ["Ta", -1.65, -14.77, -1.64], ["Ta", -0.01, -13.12, -3.28], ["Ta", -0.01, -16.4, 0.0], ["Ta", -14.76, -8.21, -4.9], ["Ta", -13.12, -6.56, -6.54], ["Ta", -14.76, -11.5, -1.64], ["Ta", -13.12, -9.86, -3.27], ["Ta", -11.48, -8.21, -4.91], ["Ta", -9.82, -6.56, -6.54], ["Ta", -13.12, -13.13, 0.0], ["Ta", -11.48, -11.49, -1.63], ["Ta", -9.87, -9.82, -3.25], ["Ta", -8.19, -8.22, -4.92], ["Ta", -6.55, -6.57, -6.55], ["Ta", -4.92, -4.92, -8.19], ["Ta", -13.13, -16.41, 3.29], ["Ta", -11.51, -14.74, 1.67], ["Ta", -9.84, -13.14, 0.0], ["Ta", -8.2, -11.49, -1.65], ["Ta", -6.53, -9.82, -3.25], ["Ta", -4.91, -8.2, -4.92], ["Ta", -3.28, -6.56, -6.55], ["Ta", -9.85, -16.41, 3.27], ["Ta", -8.18, -14.75, 1.68], ["Ta", -6.59, -13.15, -0.02], ["Ta", -4.91, -11.49, -1.62], ["Ta", -3.28, -9.85, -3.28], ["Ta", -1.65, -8.21, -4.92], ["Ta", -6.56, -16.41, 3.28], ["Ta", -4.92, -14.76, 1.64], ["Ta", -3.25, -13.16, -0.02], ["Ta", -1.64, -11.49, -1.64], ["Ta", -0.01, -9.84, -3.28], ["Ta", -1.64, -14.77, 1.64], ["Ta", -0.01, -13.12, 0.0], ["Ta", 1.62, -14.76, 1.63], ["Ta", -16.4, -6.58, -3.26], ["Ta", -14.75, -8.21, -1.64], ["Ta", -13.12, -6.57, -3.27], ["Ta", -13.12, -9.86, 0.0], ["Ta", -11.48, -8.21, -1.63], ["Ta", -9.82, -6.58, -3.28], ["Ta", -8.19, -4.93, -4.91], ["Ta", -13.12, -13.13, 3.28], ["Ta", -11.48, -11.49, 1.64], ["Ta", -9.83, -9.86, -0.01], ["Ta", -8.2, -8.2, -1.64], ["Ta", -6.55, -6.56, -3.28], ["Ta", -4.91, -4.92, -4.92], ["Ta", -11.49, -14.77, 4.91], ["Ta", -9.84, -13.12, 3.28], ["Ta", -8.19, -11.49, 1.64], ["Ta", -6.59, -9.81, -0.03], ["Ta", -4.91, -8.2, -1.64], ["Ta", -3.28, -6.56, -3.28], ["Ta", -1.65, -4.92, -4.92], ["Ta", -9.86, -16.4, 6.55], ["Ta", -8.22, -14.77, 4.92], ["Ta", -6.59, -13.15, 3.31], ["Ta", -3.25, -9.82, -0.03], ["Ta", -1.64, -8.2, -1.64], ["Ta", -4.92, -14.77, 4.93], ["Ta", -3.25, -13.16, 3.31], ["Ta", -1.65, -11.49, 1.64], ["Ta", 0.0, -9.84, 0.0], ["Ta", -1.63, -14.77, 4.92], ["Ta", -0.01, -13.13, 3.28], ["Ta", -13.12, -13.13, 6.56], ["Ta", -14.75, -4.93, -1.64], ["Ta", -14.78, -8.25, 1.61], ["Ta", -13.12, -6.58, 0.0], ["Ta", -11.48, -4.93, -1.65], ["Ta", -13.12, -9.84, 3.28], ["Ta", -11.45, -8.24, 1.61], ["Ta", -9.83, -6.57, -0.01], ["Ta", -8.19, -4.93, -1.64], ["Ta", -6.55, -3.29, -3.28], ["Ta", -11.49, -11.49, 4.92], ["Ta", -9.84, -9.85, 3.28], ["Ta", -8.2, -8.2, 1.64], ["Ta", -6.55, -6.57, 0.0], ["Ta", -4.91, -4.93, -1.65], ["Ta", -3.27, -3.28, -3.28], ["Ta", -11.49, -14.77, 8.2], ["Ta", -9.86, -13.12, 6.55], ["Ta", -8.21, -11.48, 4.92], ["Ta", -6.59, -9.82, 3.3], ["Ta", -4.92, -8.22, 1.64], ["Ta", -3.28, -6.56, 0.0], ["Ta", -1.63, -4.92, -1.64], ["Ta", -8.23, -14.74, 8.16], ["Ta", -6.6, -13.09, 6.52], ["Ta", -4.92, -11.48, 4.9], ["Ta", -3.25, -9.82, 3.31], ["Ta", -1.64, -8.2, 1.65], ["Ta", -0.04, -6.59, 0.03], ["Ta", -3.24, -13.08, 6.52], ["Ta", -1.63, -11.48, 4.92], ["Ta", -0.01, -9.85, 3.28], ["Ta", 0.0, -13.13, 6.56], ["Ta", 1.63, -11.48, 4.92], ["Ta", -14.78, -4.9, 1.61], ["Ta", -11.48, -4.94, 1.56], ["Ta", -9.86, -3.31, -0.03], ["Ta", -13.12, -9.86, 6.56], ["Ta", -11.45, -8.24, 4.95], ["Ta", -9.85, -6.56, 3.28], ["Ta", -8.17, -4.95, 1.61], ["Ta", -6.51, -3.32, -0.03], ["Ta", -11.49, -11.5, 8.2], ["Ta", -9.84, -9.86, 6.57], ["Ta", -8.21, -8.21, 4.92], ["Ta", -6.55, -6.57, 3.28], ["Ta", -4.91, -4.93, 1.64], ["Ta", -3.27, -3.29, 0.0], ["Ta", -1.64, -1.63, -1.64], ["Ta", -9.86, -13.14, 9.83], ["Ta", -8.21, -11.49, 8.2], ["Ta", -6.56, -9.85, 6.56], ["Ta", -4.92, -8.21, 4.92], ["Ta", -3.28, -6.56, 3.28], ["Ta", -1.65, -4.92, 1.65], ["Ta", -0.04, -3.25, 0.03], ["Ta", -1.63, -8.2, 4.92], ["Ta", 0.0, -6.56, 3.28], ["Ta", -13.11, -3.3, 3.28], ["Ta", -13.12, -6.58, 6.56], ["Ta", -11.49, -4.94, 5.01], ["Ta", -8.17, -4.97, 4.95], ["Ta", -6.53, -3.33, 3.31], ["Ta", -4.92, -1.64, 1.64], ["Ta", -3.29, -6.56, -13.1]]}, "run_times": ["relaxations with the learned potential PET-MAD, and not DFT, 4 runs (200 atoms): 19 to 104 s each on 4 vCPUs (AMD EPYC, Intel Xeon).", "PBEsol relaxation, in VASP, 8 runs (200 atoms): 259 to 1,723 s each on 32 vCPUs (AMD EPYC, Intel Xeon).", "r²SCAN single point with optical matrix elements, in VASP, 6 runs (200 atoms): 2,192 to 4,179 s each on 32 vCPUs (AMD EPYC, Intel Xeon).", "PBEsol single point with optical matrix elements, in VASP, 6 runs (200 atoms): 925 to 3,436 s each on 32 vCPUs (AMD EPYC, Intel Xeon).", "LDA single point with optical matrix elements, in VASP, 6 runs (200 atoms): 1,363 to 4,563 s each on 32 vCPUs (AMD EPYC, Intel Xeon)."]}